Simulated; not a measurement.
{"formula": "TiMnSi2", "space_group": "Immm", "property": "magnetic ground state among collinear orders", "method": {"name": "r²SCAN", "program": "dft", "known_error": "On metals of V to Ni other than oxides and halides in our tests, it told rightly whether a magnet has a net moment or is an antiferromagnet in 82 of 96, made strong magnets' net moments 14% too large on average, and gave moments to 13 of 22 that have no magnetic order. Its competing phases and elements may have used any of our builds. Put on one zero, their energies agreed within 0.13 meV per atom in nine of ten, but about one magnetic run in fifty ended in another state."}, "notes": ["The moments are spins alone, and a site's is that within a sphere whose radius is about 0.4 of its atom's shortest bond.", "A label such as Ti1 counts that element's sites, in the structure's order.", "Plain r²SCAN's moments in the antiferromagnetic metals that we tested were about right where the measured ones are large, but 1 to 2 μB too high where those are about 2 μB or less. Plain r²SCAN also gives moments, small or large, to many metals that have no magnetic order."], "caution": "Some of these results are doubtful; see the notes after them.", "values": {"magnetic_order": "antiferromagnetic", "kind_of_order_is_decided_in_this_method": true, "net_moment_μB_per_formula_unit": 0.0, "site_moments_μB": {"Ti1": [0.11, -0.11], "Ti2": [0.04, -0.04, 0.0], "Mn1": [0.43, -0.43], "Mn2": [1.95, -1.95], "Si3": [0.04, -0.04], "Si4": [0.06, -0.06], "Si5": [0.03, -0.03]}, "list_of_orders": [{"order": "the ground state's order (spins opposed in none of the Mn2–Mn2 pairs at 2.47 Å, none of the Mn1–Mn1 pairs at 3.86 Å, none of the Mn2–Mn2 pairs at 3.86 Å and half of the Mn1–Mn2 pairs at 4.30 Å)", "energy_meV_per_magnetic_atom": -13.8}, {"order": "spins opposed in none of the Mn2–Mn2 pairs at 2.47 Å, all of the Mn1–Mn1 pairs at 3.86 Å, none of the Mn2–Mn2 pairs at 3.86 Å and half of the Mn1–Mn2 pairs at 4.30 Å", "energy_meV_per_magnetic_atom": -2.2}, {"order": "parallel spins", "energy_meV_per_magnetic_atom": 0}, {"order": "spins opposed in all of the Mn2–Mn2 pairs at 2.47 Å, all of the Mn1–Mn1 pairs at 3.86 Å, all of the Mn2–Mn2 pairs at 3.86 Å and half of the Mn1–Mn2 pairs at 4.30 Å", "energy_meV_per_magnetic_atom": 237}]}, "structure": {"cell": {"a": 4.947, "b": 7.716, "c": 16.451}, "sites": [["Ti", "4i", 0, 0, 0.1417], ["Ti", "8l", 0, 0.2649, 0.4066], ["Mn", "4g", 0, 0.249, 0], ["Mn", "8k", 0.25, 0.25, 0.25], ["Si", "4e", 0.2561, 0, 0], ["Si", "4f", 0.2578, 0.5, 0], ["Si", "4i", 0, 0, 0.3031], ["Si", "4j", 0.5, 0, 0.2061], ["Si", "8l", 0, 0.3471, 0.1342]], "relaxed_in": "r²SCAN", "starting_structure": "a calculated one from the Alexandria database"}, "ground_state": {"method": "r²SCAN", "program": "dft", "energy_above_hull_meV_per_atom": 0}, "notes_on_the_results": {"notes": ["By their coarse meshes of k-points, the list's energies can be several meV off.", "Spins are parallel out to 8.10 Å, and opposed in all of the Mn2–Mn2 pairs at 8.23 Å and in none at 8.36 Å. That leaves out the Mn atoms with smaller moments. The spins form alternating (001) layers, 8.2 Å apart.", "This is the lowest state found from 25 collinear starts. The list's distances and energies, per magnetic atom, are from rougher runs with fewer k-points, on the structure relaxed from parallel spins. With the two compared states relaxed and with the full k-points, this state lies 15.0 meV per magnetic atom below parallel spins. The list leaves out further states, from +0.4 up. The atoms that count as magnetic here are 2/3 of the Mn."]}}